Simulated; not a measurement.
{"formula": "Ca2AuZnSn2", "space_group": "P-6m2", "property": "orbital make-up of the electronic states", "method": {"name": "r²SCAN, with Löwdin's projections of the states", "program": "our DFT code", "known_error": "In our tests on 61 crystals, our DFT code and VASP agreed within 0.05 eV on a centre and 1 point on a share nine times in ten, but another choice of orbitals often changes a share by 10 to 60% of itself, and typically moves a centre by 0.1 eV, or by 0.3 for an early metal's d and 0.7 for a metal's p."}, "notes": ["Our DFT code projects the states on free atoms' orbitals, made orthogonal by Löwdin's method, and our own script averages over energy, so counts and shares are approximate.", "A shell's centre is the mean energy of the middle 80% of its filled states, over all its element's atoms, and its marks are the means around their 10% and 90% points. Its count includes its share of the bonds, so a formally empty shell has one too.", "In our tests against measurement (in arXiv:1505.05245 and arXiv:2007.11150), r²SCAN put the d states of Zn and Cd 1.6 to 3.2 eV too high.", "Energies are from the Fermi level, and states are counted down to −12 eV, or −17 for Zn 3d, Sn 5s and Sn 5p. A shell may have gaps between its marks, so its centre is a mean and needn't be a level. Weight in a distant band can pull a mark far out, and the centre too.", "Densities of states are of both spins, and are converged to about 5%, except beside narrow peaks and in dips. Those at the Fermi level are averaged over about 0.1 eV, so beside a steep edge they take in its tail.", "The rest of the states lies in shells that aren't named, such as most elements' outer s, or in no orbital, as between the atoms. Most metals' empty p shells aren't projected on, so their neighbours' counts and shares take in part of that weight.", "The empty d shell of Ca is projected on for the shares, and not for the counts.", "The d shell of Ca is wide enough to take in part of the neighbours' states, so its weight at the Fermi level can be too high.", "These states are calculated without spin–orbit coupling, which would split Au 5d and Sn 5p."], "structure": {"cell": {"a": 4.639, "c": 8.021}, "sites": [["Ca", "2g", 0, 0, 0.2426], ["Au", "1c", "1/3", "2/3", 0], ["Zn", "1f", "2/3", "1/3", 0.5], ["Sn", "1d", "1/3", "2/3", 0.5], ["Sn", "1e", "2/3", "1/3", 0]], "relaxed_in": "r²SCAN", "starting_structure": "a calculated one from the Open Quantum Materials Database"}, "values": {"filled_shells": {"Au 5d": {"electrons_per_atom": 9.7, "centre_eV": -4.75, "lower_mark_eV": -5.6, "upper_mark_eV": -3.8}, "Zn 3d": {"electrons_per_atom": 10.0, "centre_eV": -7.53, "lower_mark_eV": -7.8, "upper_mark_eV": -7.2}, "Sn 5s": {"electrons_per_atom": 1.7, "centre_eV": -7.48, "lower_mark_eV": -8.9, "upper_mark_eV": -3.2}, "Sn 5p": {"electrons_per_atom": 3.9, "centre_eV": -2.14, "lower_mark_eV": -5.2, "upper_mark_eV": -0.3}}, "states_at_the_fermi_level_per_eV_per_atom": 0.49, "mean_states_per_eV_per_atom_in_ranges_from_the_fermi_level": {"−1.5 to 0 eV": 0.5, "−0.3 to 0 eV": 0.57, "0 to 0.3 eV": 0.3, "0 to 1.5 eV": 0.31}, "shares_at_the_fermi_level_percent": {"Sn 5p": 61, "Ca 3d": 26, "Au 5d": 6, "Sn 5s": 1, "the rest": 6}, "states_at_the_fermi_level_per_eV_per_atom_of_its_element": {"Ca 3d": 0.38, "Au 5d": 0.18, "Zn 3d": 0.011, "Sn 5s": 0.009, "Sn 5p": 0.89}}, "ground_state": {"method": "r²SCAN", "program": "our DFT code", "energy_above_hull_meV_per_atom": 60, "magnetic_order": "none"}, "notes_on_the_results": {"notes": ["Within 1.5 eV of the Fermi level the density of states, per eV and atom and averaged over about 0.1 eV, is highest (0.60) at −0.10 eV. It stays above half of that from −2.43 to +0.13 eV, which reaches beyond those 1.5 eV. Within 1.5 eV of the Fermi level it is lowest (0.14) at +0.60 eV."]}, "run_times": {"this_property": ["Our DFT code, r²SCAN single point with density of states, 2 runs (6 atoms, 405 k-points, 2,048-point k-mesh for the density of states): 45 to 48 s each on 4 vCPUs (AMD EPYC).", "Of these, the runs added for the analysis of the shells (methods run: r²SCAN) used 3.0 vCPU-minutes.", "Of these, the runs added for the analysis of the Fermi level (methods run: r²SCAN) used 3.2 vCPU-minutes.", "A calculation may also rest on runs that weren't added for it."]}}